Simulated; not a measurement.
{"fragment": "CH2CH2OH", "formula": "C2H5O", "covered_by": "CO*, 10 in the cell, or 9.8 a nm²", "face": "Ru(0001)", "about": "Part of a network of reactions for the thermal atomic layer deposition of Ru on itself. The slab was cut from the crystal at rev-vdW-DF2's lattice (a = 2.711, c = 4.276 Å), and is 6.4 Å thick, with its lowest 50% of atoms held. In rev-vdW-DF2's tests of this slab with Cl, CO and an adatom, a finer k-mesh than the energies' moved an energy of adsorption by up to 0.01 eV (0.5%), a wider cell (where the site was the same) by 0.01 eV (0.6%), and more held layers by 0.07 eV (3.3%), where the percentages are of those energies' mean size.", "method": "Plane-wave PAW DFT in our DFT code. rev-vdW-DF2 made the structures and vibrations, from starts that learned potentials proposed, and r²SCAN+rVV10, optB88-vdW and RPBE are single points on those structures. optB88-vdW is close kin to rev-vdW-DF2, so their agreement shows little. RPBE has no dispersion, so it binds large fragments too weakly, to the slab and to each other. A star marks what is adsorbed. Energies are electronic, with no zero-point energy unless they say so. PET-MAD ran with D3 dispersion. The slab is Ru64, with its lowest 32 atoms held, in a cell of 1.02 nm² by 22.5 Å, with a dipole correction. Its k-mesh is 2×2 shifted for structures and 3×3 shifted for energies, which are extrapolated from a Gaussian smearing of 0.2 eV. Each energy had a search for lower electronic states. rev-vdW-DF2's also tested for a magnet, and the other methods have spin only where it found one. In a bond or a structure the slab's atoms are marked (s) and the layer's (l), and z is from the slab's highest atom under the layer alone. Atoms count as bonded within 1.22 times the sum of their covalent radii plus 0.1 Å, and hollows of different stacking aren't told apart. Wavenumbers are with the slab held still, so by the reduced mass the stretch of a bond to one of its atoms is too low, by up to about half where that atom is much the lighter. The layer is held still too, so the stretch of a heavy atom's bond to one of its light atoms can be several times too low. The layer's copies are spectators, and whatever the equation names is added to them. Every structure has that same count, which stay whole on the slab but are arranged anew, and its energy is taken against the layer alone, as its own search arranged it, which needn't be the lowest way. What is added can squeeze the spectators into the rest of a small cell, which can cost more than on a wide face at this coverage. Only a metal atom that is added, bare or in a complex, may bond to spectators, and not if one of its ligands is their like. Any other bond to one counts as another species, and so as another step. Whether such a layer would form, or last at a process's temperature, isn't tested here.", "the_layer_alone_in_rev-vdW-DF2": {"copies_by_their_bonds": {"C to 3 Ru": 7, "C to 1 Ru": 3}}, "known_errors": ["Against 9 binding energies of H, O and small molecules on Ru, Rh and Ir, derived from measurements, the mean absolute error was 0.33 eV (29% of the mean size) in rev-vdW-DF2, 0.49 (43%) in r²SCAN+rVV10, 0.33 (29%) in optB88-vdW and 0.29 (25%) in RPBE. In rev-vdW-DF2, all of them were too strong. RPBE's error is mostly that of NH₃ and two alkanes, which it binds too weakly or not at all. In rev-vdW-DF2, 7 differences between them of over 0.2 eV (0.61 on average) were 25% off, and 100% had the right sign. So rev-vdW-DF2 missed our pass mark (0.2 eV and 25%, with differences under 50% off and 85% right in sign). Trends between faces are barely tested. No measured case had a halogen, a precursor or a large ligand, or was on Mo or a compound.", "That check is of clean faces. Among spectators only two values were checked, water's binding among O on Ru and CO's barrier to burning among O on Rh (with 0.44 of a layer, against the measured 0.5), and the mean absolute error was 0.18 eV (20% of the mean size) in rev-vdW-DF2, 0.33 (37%) in r²SCAN+rVV10, 0.18 (21%) in optB88-vdW and 0.27 (30%) in RPBE. These are too few for a pass.", "A lower arrangement may exist. A fragment that is no step's reactant has seldom had such a start.", "Of 161 random states and tops on covered faces, a search twice as long from another seed found one lower by over 0.1 eV for 29 (18%), by 1.12 eV at most, and only a higher one for 25. It found one for 1 of the 2 that had none.", "In 14 random cases with no spin in the narrower cells, VASP's r²SCAN+rVV10 gave the saddles' heights over their two ends within 0.008 eV of this program's on average (1.0% of their mean size), and 0.04 eV at worst."], "search": "The learned potential PET-MAD relaxed 72 starts, and then 32 changes to the lowest. Some were set aside, as it bonded to a spectator (16 starts); it broke up (4 starts). Another learned potential relaxed the lowest again. DFT relaxed 5 of the proposed structures.", "reaction": "2 CH4(g) + H2O(g) → CH2CH2OH* + 2.5 H2(g)", "its_energy_eV": {"covered": {"rev-vdW-DF2": 1.12, "r²SCAN+rVV10": 1.08, "optB88-vdW": 1.14, "RPBE": 3.14, "range": "2.06 eV, 127% of their mean size (0.06 eV without RPBE)", "signs": "agree"}, "clean": {"rev-vdW-DF2": 1.19, "r²SCAN+rVV10": 1.17, "optB88-vdW": 1.22, "RPBE": 2.5}}, "rise_from_the_clean_face_eV": {"rev-vdW-DF2": -0.07, "r²SCAN+rVV10": -0.09, "optB88-vdW": -0.08, "RPBE": 0.64, "range": "0.73 eV, 332% of their mean size (0.02 eV without RPBE)", "signs": "differ, but only by RPBE's"}, "in_rev-vdW-DF2": {"bonded": "C to 2 Ru; H to 1 Ru; O to 1 Ru", "bonded_on_the_clean_face": "C to 2 Ru; H to 1 Ru; O to 1 Ru", "bonds_to_the_slab_Å": {"C1–Ru(s)": [2.19, 2.41], "H3–Ru(s)": [1.93], "O7–Ru(s)": [2.16]}, "own_bonds_Å": {"C1–H2": 1.1, "C1–H3": 1.15, "C1–C4": 1.51, "C4–H5": 1.1, "C4–H6": 1.1, "C4–O7": 1.45, "O7–H8": 0.98}, "bader_charge_e": -0.05, "bader_charges_e": {"C1": -0.24, "H2": 0.07, "H3": -0.01, "C4": 0.44, "H5": 0.07, "H6": 0.09, "O7": -1.08, "H8": 0.61}, "work_function_eV": {"the_layer_alone": 6.91, "with_it": 6.25}, "wavenumbers_cm-1": "131 151 239 262 299 342 378 542 612 877 929 1018 1072 1151 1211 1240 1371 1402 1443 2422 2957 2968 3025 3520", "to_the_nearest_spectators_Å": ["H6–O(l) 2.12", "H8–O(l) 2.22", "H5–O(l) 2.29"], "structure_Å": "C1 0.00 0.00 1.89; H2 0.55 0.79 2.43; H3 0.86 -0.76 1.79; C4 -1.01 -0.62 2.83; H5 -0.52 -1.33 3.51; H6 -1.52 0.16 3.42; O7 -2.00 -1.34 2.06; H8 -2.69 -1.75 2.62; Ru(s) 0.63 -1.27 -0.06; Ru(s) -0.68 0.97 0.05; Ru(s) -2.07 -1.33 -0.10; O(l) -2.15 2.01 2.58; O(l) -4.64 -2.81 2.60; O(l) 0.67 -3.08 2.63"}, "run_times": ["a search for a fragment's layers with the learned potential PET-MAD (104 atoms): 2,716 s on 16 vCPUs (AMD EPYC).", "anneals by molecular dynamics, and relaxations with a learned potential, and not DFT (84 atoms): 67 s on one shared H100.", "relaxations with a learned potential, and not DFT, 2 runs (84 to 92 atoms): 2 to 3 s each on one shared H100.", "rev-vdW-DF2 relaxation of a slab in our DFT code, 9 runs (84 to 92 atoms): 60 to 454 s each on 16 vCPUs (AMD EPYC, Intel Xeon).", "rev-vdW-DF2 single point on a slab in our DFT code, with a search for lower electronic states, 3 runs (84 to 92 atoms): 22 to 268 s each on 16 vCPUs (AMD EPYC).", "a search for a fragment's poses with the learned potential PET-MAD (72 atoms): 469 s on 16 vCPUs (AMD EPYC).", "a search for a fragment's poses among spectators with the learned potential PET-MAD (92 atoms): 497 s on 16 vCPUs (AMD EPYC).", "r²SCAN+rVV10 single point on a slab in our DFT code, with a search for lower electronic states, 2 runs (84 to 92 atoms): 137 to 169 s each on 16 vCPUs (AMD EPYC).", "optB88-vdW single point on a slab in our DFT code, with a search for lower electronic states, 2 runs (84 to 92 atoms): 42 to 50 s each on 16 vCPUs (AMD EPYC).", "RPBE single point on a slab in our DFT code, with a search for lower electronic states, 2 runs (84 to 92 atoms): 32 to 82 s each on 16 vCPUs (AMD EPYC, Intel Xeon).", "rev-vdW-DF2 force constants of an adsorbate by finite differences in our DFT code, 2 runs (92 atoms): 290 to 334 s each on 16 vCPUs (AMD EPYC)."]}